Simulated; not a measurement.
{"formula": "YCuTeS", "space_group": "P2_1/c", "property": "point defect", "of": {"defect": "N on S's site"}, "method": {"name": "r²SCAN supercell at one k-point, searched from several starting structures in PBEsol, corrected for its size, and set against HSE06's band edges", "program": "VASP 6.6.1, with our DFT code for the band edges and the permittivity, and pydefect 0.10.1 for the correction", "known_error": "Twenty-four acceptors' levels were 0.26 eV from measured ones on average, and mostly too deep; formation energies were 0.5 eV off for Schottky and Frenkel pairs, nearly all in halides, and a like calculation of neutral oxygen vacancies was 0.8 eV off."}, "notes": ["Charges from +1 to −1 were calculated, in a supercell of 48 atoms whose images lie 9.7 Å apart. There, at one mean-value k-point, away from Γ, VASP relaxed ten defect structures with PBEsol, and then, with r²SCAN, the best at each charge that the defect held. A relaxation stops, often at its first step in the second functional, once it is predicted to gain under 4 meV more in the first or 8 meV in the second, and that gain is counted. One that runs out of steps may have up to 50 meV left. The size correction (after Kumagai and Oba) uses a static permittivity of 20 to 37 by axis.", "N₂ is taken as no richer than at 1000 K and 1 bar, and all else is at 0 K.", "Only the nearest neighbours are listed, so longer bonds may be left out.", "The remaining notes are on the crystal's structure and ground state.", "r²SCAN puts Cu's and Ag's filled d levels too high, so such a compound's gap is typically 0.6 to 1.1 eV too narrow, and can close.", "With spin–orbit coupling a gap in r²SCAN is usually too narrow, so it needn't be nearer the real one than the gap without."], "caution": "Some of these results are doubtful; see the notes after them.", "structure": {"cell": {"a": 6.309, "b": 7.42, "c": 7.441, "beta": 92.73}, "sites": [["Y", "4e", 0.1377, 0.0227, 0.2699], ["Cu", "4e", 0.4229, 0.6543, 0.4637], ["Te", "4e", 0.3791, 0.1115, 0.7242], ["S", "4e", 0.0774, 0.7322, 0.4993]], "relaxed_in": "r²SCAN", "starting_structure": "a guess, made by putting other elements into another crystal's structure, and relaxing or resizing it with learned potentials"}, "values": {"host_band_gap_eV": 1.13, "stable_charges": [0, -1], "transition_levels": [{"charges": "0/-1", "above_valence_band_eV": 0.01, "below_conduction_band_eV": 1.12, "kind": "shallow acceptor"}], "formation_energy_with_fermi_level_at_valence_band_top_eV": {"0": 2.37, "-1": 2.38}, "formation_energy_with_fermi_level_in_mid_gap_eV": 1.82, "growth_for_these_energies": {"favours_the_defect": "most", "chemical_potentials_from_elements_at_0_K_eV": {"N": -1.03, "S": -1.41}, "in_equilibrium_with": ["the phases into which the crystal would decompose, in its place", "elemental Cu", "N₂ gas at 1000 K and 1 bar", "solid Cu₇Te₄ from OQMD", "solid Y₂TeS₂ from the Materials Project", "solid Y₂Te₃ from the Materials Project"]}}, "ground_state": {"method": "r²SCAN", "program": "our DFT code", "energy_above_hull_meV_per_atom": 35, "magnetic_order": "none"}, "notes_on_the_results": {"notes": ["Aligned by the mean electrostatic potential, HSE06's valence-band top lies 0.40 eV below r²SCAN's, and its conduction-band bottom 0.02 eV above r²SCAN's, whose gap is 0.71 eV with the supercell's settings. These values leave out spin–orbit coupling, which narrows the ground state's gap by 0.10 eV. Unless it is said below, a deep level stays put while those edges move, so its depth changes by that edge's shift.", "The level (0/−1) is shallow: no deeper state of its hole was found by a search that began in PBEsol, and a hydrogen-like model with a calculated band mass of 0.52 free-electron masses binds it by roughly 0.01 eV.", "At a charge of −1, it has 1 Cu at 2.02 Å and 3 Y at 2.26 to 2.32 Å, where S had 1 Cu at 2.28 Å and 4 Y at 2.78 to 2.88 Å (of which 1 Y is now 3.36 Å away), and lies 0.3 Å off the site.", "These energies put the crystal 35 meV per atom above its competing phases of other formulas, so it is taken as level with them, which narrows the chemical potentials' range or fixes them.", "With the Fermi level at the valence-band top, the formation energy is 3.63 eV at a charge of +1. By these runs that charge is never stable, and in a larger cell the defect may not keep it."]}, "run_times": {"this_property": ["Our DFT code, r²SCAN single point (16 atoms, 36 k-points): 15 s on 4 vCPUs (Intel Xeon).", "Our DFT code, HSE06 single point with band energies (16 atoms, 54 k-points, bands at 1 k-point): 4.4 min on 16 vCPUs (AMD EPYC).", "Our DFT code, HSE06 single point (16 atoms, 54 k-points): 3.6 min on 16 vCPUs (AMD EPYC).", "Our DFT code, r²SCAN single point with band energies (16 atoms, 54 k-points, bands at 4 k-points): 19 s on 4 vCPUs (Intel Xeon).", "Our DFT code, r²SCAN DFPT Γ-point phonons, permittivity and Born charges with their ground state (16 atoms, 108 k-points, 441-point k-mesh for the density and further k-points of its own for the field's response): 6.4 min on 16 vCPUs (AMD EPYC).", "pydefect, finite-size charge corrections, 9 runs: 2 to 3 s each on 4 vCPUs, summing to 19 s.", "Its runs, timed or not, include those on the perfect crystal, and any on an element, but not those behind its hull of competing phases."]}}